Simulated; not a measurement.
{"material": "amorphous SiO₂/largely crystalline HfO₂ with an oxide layer of 75% Al and 25% Eu", "family": "dipole layers between amorphous silica and largely crystalline hafnia", "design": {"dopant": "Eu", "codopant": "Al", "share": 75}, "added_cations_1e14_per_cm2": {"Al": 5.44, "Eu": 1.81}, "method": "Learned potentials made this structure. NEP89 quenched the two films, and PET-MAD relaxed them, and then, with every mass set to 25 u, melted the middle of the stack at 5000 K, held it at 3200 K for 4.5 ps, cooled it to 1400 K in 9 ps and then to 100 K, and relaxed it. r²SCAN in VASP at 420 eV (PAW, Γ point, dipole correction) then relaxed it for up to 12 steps, towards 0.12 eV/Å. Atoms tagged 0 stayed where the potentials put them, and those tagged 2 moved as one body. A threshold shift is the vacuum step of a blank, which is the same stack with a layer of HfO₂, less this stack's. The learned potential is poor for open 4f shells, so it melted Y in place of Eu, and only the DFT relaxation tells the two apart. There Eu is trivalent, with its 4f electrons held in the core, so their levels are left out of the gap. Our DFT code has no PAW file of Eu, Gd or Yb with 4f in the core, so VASP calculated these cells. The undoped ones are our DFT code's.", "check_against_measurements": "This method missed its check: for six elements, differences between mean shifts were 0.32 V off, where 0.25 was allowed and predicting no change gives 0.44. That supports a large change's direction, and not its size. The other quantities are unchecked. Measured with Al alone, in other stacks: +40 mV for each 10¹⁴/cm² (Suarez-Segovia et al., IEEE Electron Device Letters), and +0.12 V for 0.56 nm of its oxide (Zheng et al., IEEE Transactions on Electron Devices, 2022). No measured shift was compared for Eu.", "limits": "There is no silicon channel, gate metal or fixed charge, and the layer was put at the interface by hand. The potentials have no explicit long-range electrostatics. PET-MAD's energies favour large dipoles more than r²SCAN's do, so it probably exaggerates differences between layers. The slab's free faces can set its gap. The melt's height is fixed by an assumed volume for each oxide, which the added thickness mostly repeats.", "note": "This is one small glass. Its step scatters from glass to glass by 0.6 to 1.2 V, depending on the layer, so only the mean of many is a prediction. A state's shares are of its weight inside VASP's PAW spheres, and another division would give other shares.", "zero_of_the_shifts": "The blank only adds HfO₂ to HfO₂, which should shift nothing, yet its vacuum step lies 0.26 ± 0.05 V from that of the stack with no layer, for an unknown cause. So the zero of these shifts is unsure by about that much, and those from the blank were mostly more negative than the measured ones.", "threshold_shift_of_all_cells_V": {"mean": 0.061, "standard_error": 0.088, "cells": 125, "mean_from_the_stack_with_no_layer": 0.329}, "r2SCAN": {"vacuum_step_hafnia_less_silica_eV": -3.026, "slab_gap_eV": 1.568, "highest_filled_state_shares": {"Si": 0.02, "O": 0.98, "Hf": 0.0, "Al": 0.0, "Eu": 0.0}, "lowest_empty_state_shares": {"Si": 0.0, "O": 0.15, "Hf": 0.85, "Al": 0.0, "Eu": 0.0}, "threshold_shift_V": 1.486, "largest_force_left_eV_per_angstrom": 0.109, "dopants": {"Al": {"effective_coordination_number": 3.89, "oxygen_bond_angstrom": 1.775, "share_of_its_oxygens_on_Si": 0.55, "share_of_its_oxygens_on_Hf": 0.4}, "Eu": {"effective_coordination_number": 6.19, "oxygen_bond_angstrom": 2.394, "share_of_its_oxygens_on_Si": 0.29, "share_of_its_oxygens_on_Hf": 0.71}}, "Si_O_Si_bridges": 40, "oxygens_on_one_Si": 15, "O_O_bonds": 0}, "structure_from_the_learned_potentials": {"cell_angstrom": [10.5, 10.5, 29.0], "elements": "Si O Si O O O O Si Si Si O Si Si O O O O O Si O O O Si Si O O Si O O Si Si O Si O O O O O Si O O Si O O O O O Si Si O O O O Si Si O O O O O O Si Si O O O O Si O Si O O O Hf Hf O Hf Hf O Hf Hf O O O O O O O O O Hf Hf Hf O O O O O O O Hf Hf Hf Hf O O O O Hf O O O Hf O O Hf O O O O O Hf O O O O O Hf O O O O Hf O Hf Hf Hf Hf O O O O O Hf Al Eu O O Al O O O Al O O O Al O Al O O Eu Al O", "tags": "11111001000011011001110101010110000100111000010100101100000111001011101122211121121121111122211112121112121211111212221211212212111211111211122111111111111111111111", "positions_angstrom": [[6.567, 6.324, 9.952], [6.627, 0.771, 13.438], [0.744, 8.892, 13.508], [4.176, 0.851, 12.375], [7.052, 0.691, 9.562], [4.228, 0.771, 6.126], [3.615, 0.023, 8.481], [0.504, 5.3, 9.813], [8.544, 1.323, 6.242], [1.654, 8.799, 6.747], [7.317, 7.693, 6.224], [6.32, 3.353, 6.279], [8.296, 4.063, 10.896], [5.221, 2.407, 10.352], [10.498, 6.438, 8.668], [7.278, 5.319, 10.986], [9.758, 4.729, 10.656], [3.289, 8.769, 6.578], [4.272, 9.977, 7.096], [6.819, 7.762, 10.699], [9.616, 0.231, 10.211], [8.251, 3.136, 12.187], [1.027, 1.058, 5.958], [6.493, 2.226, 9.314], [3.034, 5.487, 8.143], [1.676, 5.921, 10.761], [7.544, 6.204, 6.866], [9.843, 8.786, 14.471], [8.376, 9.32, 8.107], [5.248, 10.474, 13.205], [4.434, 2.415, 11.811], [3.107, 3.1, 7.253], [0.102, 6.146, 7.088], [7.594, 2.522, 5.694], [7.888, 10.376, 5.827], [5.425, 3.051, 12.933], [9.104, 5.886, 6.559], [1.35, 9.315, 8.288], [0.403, 0.568, 11.188], [7.238, 9.278, 15.252], [1.159, 7.391, 13.222], [2.081, 4.222, 7.788], [1.308, 1.248, 7.563], [0.946, 4.78, 6.78], [2.177, 1.953, 5.18], [0.407, 1.868, 12.113], [8.712, 1.345, 7.887], [6.826, 8.216, 12.244], [7.343, 9.203, 6.827], [6.665, 4.953, 6.286], [2.986, 3.082, 11.869], [1.139, 9.95, 5.7], [5.47, 9.047, 12.515], [3.612, 6.451, 9.306], [8.544, 0.18, 9.011], [5.803, 9.532, 7.218], [6.145, 2.661, 7.757], [0.892, 7.412, 6.438], [7.179, 6.339, 8.445], [7.74, 3.221, 9.635], [1.202, 3.968, 9.129], [8.415, 9.701, 14.213], [2.012, 0.276, 8.675], [4.918, 3.121, 5.442], [0.55, 9.789, 12.209], [10.025, 1.533, 5.598], [1.677, 0.673, 10.184], [7.246, 5.966, 14.45], [5.015, 5.834, 9.834], [3.613, 2.255, 5.953], [3.401, 7.944, 9.468], [8.086, 9.156, 12.698], [2.044, 9.706, 21.971], [9.05, 8.034, 23.102], [0.311, 5.598, 21.493], [0.385, 6.304, 19.553], [9.044, 2.729, 20.891], [9.017, 2.084, 15.929], [9.06, 4.608, 21.999], [3.716, 5.74, 17.411], [5.462, 8.106, 19.488], [7.301, 6.789, 23.23], [5.639, 4.588, 17.58], [7.279, 1.195, 20.709], [5.548, 1.642, 22.676], [2.097, 1.864, 18.752], [7.156, 6.782, 15.902], [3.515, 5.78, 13.08], [1.949, 4.44, 17.696], [5.47, 1.611, 18.897], [3.791, 0.307, 22.509], [7.292, 0.306, 22.52], [5.548, 8.043, 23.095], [3.75, 9.134, 19.653], [3.819, 3.698, 20.421], [0.3, 3.692, 20.418], [0.044, 3.614, 15.727], [3.803, 9.229, 23.812], [9.152, 9.903, 18.089], [9.051, 1.638, 22.692], [0.307, 0.494, 18.754], [1.864, 2.724, 16.544], [3.746, 0.49, 18.559], [3.811, 5.601, 21.492], [3.767, 6.384, 19.487], [2.05, 1.642, 22.674], [7.347, 6.495, 19.55], [2.039, 7.136, 21.295], [7.274, 5.76, 17.676], [3.712, 1.134, 20.657], [8.838, 4.549, 17.644], [3.652, 4.246, 15.809], [2.069, 2.7, 20.853], [5.561, 4.615, 21.989], [9.08, 1.795, 19.029], [0.29, 0.304, 22.519], [5.541, 7.135, 21.289], [3.8, 6.787, 23.232], [9.34, 7.231, 17.701], [0.296, 9.224, 23.82], [5.53, 7.192, 17.748], [7.421, 0.635, 18.692], [7.29, 9.227, 23.82], [2.033, 7.107, 17.593], [2.06, 4.612, 21.99], [0.301, 6.784, 23.238], [7.288, 3.717, 20.411], [7.316, 5.599, 21.491], [0.406, 1.166, 20.702], [4.204, 6.87, 15.696], [5.252, 9.723, 17.572], [5.55, 9.707, 21.96], [5.598, 8.471, 16.035], [1.838, 9.742, 17.987], [0.136, 5.453, 17.673], [9.015, 8.148, 19.43], [5.539, 2.671, 20.838], [2.047, 8.038, 23.1], [5.978, 4.944, 14.666], [0.365, 6.242, 15.818], [0.294, 9.015, 19.826], [9.054, 7.131, 21.294], [9.044, 9.702, 21.974], [2.027, 7.992, 19.405], [10.363, 5.038, 14.599], [5.668, 3.004, 16.043], [8.708, 5.398, 14.215], [7.556, 2.956, 14.87], [1.919, 5.959, 12.518], [6.752, 6.987, 13.305], [7.182, 9.168, 19.541], [3.426, 1.27, 16.55], [7.064, 2.492, 13.231], [9.042, 0.65, 14.607], [2.126, 1.996, 14.491], [4.498, 10.103, 14.676], [4.274, 5.455, 14.528], [0.999, 4.552, 13.312], [2.904, 0.433, 14.957], [0.334, 1.38, 16.862], [1.719, 9.584, 14.707], [0.49, 8.409, 16.424], [1.605, 2.85, 12.912], [7.343, 1.619, 16.959]]}, "structure_after_r2SCAN": {"cell_angstrom": [10.5, 10.5, 29.0], "elements": "Si O Si O O O O Si Si Si O Si Si O O O O O Si O O O Si Si O O Si O O Si Si O Si O O O O O Si O O Si O O O O O Si Si O O O O Si Si O O O O O O Si Si O O O O Si O Si O O O Hf Hf O Hf Hf O Hf Hf O O O O O O O O O Hf Hf Hf O O O O O O O Hf Hf Hf Hf O O O O Hf O O O Hf O O Hf O O O O O Hf O O O O O Hf O O O O Hf O Hf Hf Hf Hf O O O O O Hf Al Eu O O Al O O O Al O O O Al O Al O O Eu Al O", "tags": "11111001000011011001110101010110000100111000010100101100000111001011101122211121121121111122211112121112121211111212221211212212111211111211122111111111111111111111", "positions_angstrom": [[6.5, 6.331, 9.91], [6.664, 0.871, 13.338], [0.858, 8.984, 13.3], [4.13, 0.969, 12.466], [7.094, 0.744, 9.609], [4.228, 0.771, 6.126], [3.615, 0.023, 8.481], [0.539, 5.309, 9.757], [8.544, 1.323, 6.242], [1.654, 8.799, 6.747], [7.317, 7.693, 6.224], [6.32, 3.353, 6.279], [8.332, 4.158, 10.798], [5.357, 2.464, 10.412], [10.498, 6.438, 8.668], [7.258, 5.358, 10.967], [9.803, 4.85, 10.675], [3.289, 8.769, 6.578], [4.272, 9.977, 7.096], [6.85, 7.807, 10.537], [9.647, 0.288, 10.166], [8.294, 3.143, 12.019], [1.027, 1.058, 5.958], [6.573, 2.28, 9.291], [3.034, 5.487, 8.143], [1.858, 5.924, 10.569], [7.544, 6.204, 6.866], [9.927, 8.866, 14.214], [8.376, 9.32, 8.107], [5.314, 10.538, 13.085], [4.482, 2.508, 11.792], [3.107, 3.1, 7.253], [0.102, 6.146, 7.088], [7.594, 2.522, 5.694], [7.888, 10.376, 5.827], [5.435, 3.091, 12.993], [9.104, 5.886, 6.559], [1.35, 9.315, 8.288], [0.422, 0.707, 11.09], [7.363, 9.358, 15.033], [1.274, 7.493, 12.978], [2.081, 4.222, 7.788], [1.308, 1.248, 7.563], [0.946, 4.78, 6.78], [2.177, 1.953, 5.18], [0.402, 2.029, 11.985], [8.712, 1.345, 7.887], [6.88, 8.367, 12.025], [7.343, 9.203, 6.827], [6.665, 4.953, 6.286], [3.054, 3.192, 11.724], [1.139, 9.95, 5.7], [5.533, 9.227, 12.222], [3.488, 6.441, 9.391], [8.544, 0.18, 9.011], [5.803, 9.532, 7.218], [6.145, 2.661, 7.757], [0.892, 7.412, 6.438], [7.179, 6.339, 8.445], [7.805, 3.332, 9.513], [1.173, 3.941, 9.116], [8.519, 9.808, 13.982], [2.012, 0.276, 8.675], [4.918, 3.121, 5.442], [0.626, 9.93, 12.07], [10.025, 1.533, 5.598], [1.727, 0.794, 10.149], [7.353, 6.09, 14.174], [4.954, 5.848, 9.868], [3.613, 2.255, 5.953], [3.372, 7.954, 9.514], [8.149, 9.31, 12.46], [2.152, 9.735, 21.586], [9.158, 8.063, 22.717], [0.419, 5.627, 21.108], [0.481, 6.308, 19.19], [9.147, 2.757, 20.518], [9.116, 2.191, 15.716], [9.168, 4.637, 21.614], [3.793, 5.821, 17.079], [5.598, 8.178, 19.14], [7.409, 6.818, 22.844], [5.696, 4.652, 17.281], [7.394, 1.231, 20.347], [5.656, 1.671, 22.291], [2.216, 1.958, 18.422], [7.298, 6.86, 15.648], [3.672, 5.91, 12.798], [2.042, 4.54, 17.387], [5.597, 1.681, 18.562], [3.899, 0.336, 22.124], [7.4, 0.335, 22.135], [5.656, 8.072, 22.71], [3.887, 9.179, 19.343], [3.93, 3.729, 20.07], [0.4, 3.713, 20.058], [0.15, 3.75, 15.494], [3.911, 9.258, 23.427], [9.324, 9.916, 17.7], [9.159, 1.667, 22.307], [0.427, 0.561, 18.4], [1.98, 2.818, 16.255], [3.855, 0.529, 18.224], [3.919, 5.63, 21.107], [3.868, 6.43, 19.146], [2.158, 1.671, 22.289], [7.44, 6.523, 19.214], [2.147, 7.165, 20.91], [7.34, 5.778, 17.358], [3.818, 1.17, 20.291], [8.883, 4.534, 17.3], [3.721, 4.357, 15.493], [2.18, 2.744, 20.479], [5.669, 4.644, 21.604], [9.176, 1.815, 18.655], [0.398, 0.333, 22.134], [5.649, 7.164, 20.904], [3.908, 6.816, 22.847], [9.384, 7.203, 17.407], [0.404, 9.253, 23.435], [5.642, 7.249, 17.434], [7.497, 0.65, 18.339], [7.398, 9.256, 23.435], [2.199, 7.228, 17.259], [2.168, 4.641, 21.605], [0.409, 6.813, 22.854], [7.399, 3.749, 20.048], [7.424, 5.628, 21.106], [0.502, 1.196, 20.338], [4.338, 6.944, 15.396], [5.418, 9.782, 17.331], [5.658, 9.736, 21.575], [5.72, 8.519, 15.744], [2.037, 9.879, 17.718], [0.182, 5.452, 17.323], [9.131, 8.17, 19.088], [5.651, 2.711, 20.464], [2.155, 8.067, 22.715], [6.114, 5.057, 14.398], [0.436, 6.334, 15.548], [0.423, 9.022, 19.41], [9.162, 7.16, 20.909], [9.152, 9.731, 21.589], [2.191, 8.055, 19.064], [10.441, 5.153, 14.325], [5.706, 3.0, 15.729], [8.816, 5.552, 13.871], [7.714, 3.1, 14.667], [2.062, 6.075, 12.33], [6.777, 7.207, 13.164], [7.336, 9.203, 19.202], [3.576, 1.375, 16.222], [7.134, 2.565, 13.088], [9.14, 0.756, 14.385], [2.179, 2.108, 14.26], [4.601, 10.046, 14.523], [4.416, 5.538, 14.236], [1.118, 4.685, 13.093], [3.023, 0.534, 14.618], [0.462, 1.466, 16.559], [1.822, 9.695, 14.475], [0.5, 8.529, 16.209], [1.649, 2.977, 12.72], [7.436, 1.603, 16.63]]}, "run_times": ["melt and quench of 2 cells with the learned potential PET-MAD, 64 runs (164 atoms): 3,118 to 6,490 s each on 4 vCPUs (AMD EPYC).", "r²SCAN relaxation in VASP, 128 runs (164 atoms): 824 to 10,440 s each on 16 vCPUs (AMD EPYC, Intel Xeon).", "HSE06 single point in VASP, 4 runs (164 atoms): 1,146 to 2,116 s each on 16 vCPUs (AMD EPYC)."]}